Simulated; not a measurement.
{"formula": "Ga2GeCl8", "space_group": "C2/m", "property": "spin–orbit splittings at the band edges", "method": {"name": "r²SCAN with spin–orbit coupling", "program": "dft", "known_error": "In our tests on 11 semiconductors with no atom heavier than tellurium, r²SCAN's split-off energies were typically 5% under the measured ones (in Carrier and Wei, arXiv:cond-mat/0403409), while its gaps are usually too narrow, and its spin splittings have had only one test against measurement (Sakano et al., arXiv:1205.3005)."}, "notes": ["The bands, and so the gap, were made self-consistent with spin–orbit coupling, with no atom moved.", "The crystal has an inversion, which with time reversal keeps every level twofold, so no band's spins are split.", "Coordinates of k are in the reciprocal axes of the conventional cell.", "The remaining notes are on the crystal's structure and ground state.", "The gap of a halide in r²SCAN+rVV10 is typically 25 to 35% too narrow, by our tests."], "caution": "The crystal's structure or ground state is in some doubt; see the notes after the results.", "values": {"r²SCAN_gap_without_the_coupling_eV": 3.87, "r²SCAN_gap_with_the_coupling_eV": 3.86, "valence_top_at": "near k = (1, 0.17, −0.5)", "conduction_bottom_at": "near k = (0.02, 0, 0.27)", "valence_spin_splitting_meV": 0, "valence_spin_splitting_coefficient_α_eV_Å": 0, "conduction_spin_splitting_meV": 0, "conduction_spin_splitting_coefficient_α_eV_Å": 0}, "structure": {"cell": {"a": 12.799, "b": 7.609, "c": 6.121, "beta": 95.87}, "sites": [["Ga", "4i", 0.1861, 0, 0.6349], ["Ge", "2a", 0, 0, 0], ["Cl", "4i", 0.1776, 0, 0.2727], ["Cl", "4i", 0.3479, 0, 0.7584], ["Cl", "8j", 0.0956, 0.2247, 0.7473]], "relaxed_in": "r²SCAN+rVV10", "starting_structure": "a calculated one from the Open Quantum Materials Database"}, "ground_state": {"method": "r²SCAN+rVV10", "program": "dft", "energy_above_hull_meV_per_atom": 14, "magnetic_order": "none"}, "notes_on_the_results": {"notes": ["Without the coupling, neither edge is a threefold level that lies clear of the other bands, so no split-off energy is given.", "The remaining notes are on the crystal's structure and ground state.", "The crystal's relaxation moved far from the starting structure.", "The crystal lies 14 meV per atom above another structure of this formula, one built by analogy with a form of Ga₂SnCl₈, in space group C2/c."]}, "run_times": {"this_property": ["r²SCAN single point, 2 runs (11 atoms): 9 s (30 k-points) and 19 s (126 k-points) on 4 vCPUs (Intel Xeon).", "r²SCAN single point with band energies (11 atoms, 30 k-points, bands at 78 k-points): 6 s on 16 vCPUs (AMD EPYC).", "r²SCAN single point with band energies, 2 runs (11 atoms, 30 k-points, bands at 45 k-points): 12 to 29 s each on 4 vCPUs (Intel Xeon).", "r²SCAN+SOC single point with band energies (11 atoms, 30 k-points, with a search for the band edges over many further k-points): 8 s on 16 vCPUs (AMD EPYC).", "Together these used 8.3 vCPU-minutes."]}}